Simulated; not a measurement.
{"formula": "Cs2TlMnBr6", "space_group": "Fm-3m", "property": "Bader charges", "method": {"name": "r²SCAN+U+rVV10 (U = 1.7 eV on Mn), with Bader's analysis of the density", "program": "our DFT code", "known_error": "In our tests on over 100 crystals, our DFT code's and VASP's mean charges of an element differed by 0.01 e in the median, and by about 0.3 e at most, in perchlorates, where our DFT code's match a calculation with all the electrons."}, "notes": ["A Bader charge is not an oxidation state: in a salt it's usually smaller, and in an alloy it also counts how the atoms share the space.", "Our own script averages the atoms' charges, and gives any maximum of the density on a bond between two like atoms of a non-metal or metalloid to those atoms.", "Electrons between the atoms, as in an electride, count as an atom's unless the density has a maximum there.", "The values leave out spin–orbit coupling.", "The remaining notes are on the crystal's structure and ground state.", "r²SCAN+U+rVV10 can choose the wrong magnetic order, or give one to a crystal that really has none."], "caution": "The crystal's structure or ground state is in some doubt; see the notes after the results.", "values": {"mean_charges_e": {"Cs": 0.87, "Tl": 0.84, "Mn": 1.36, "Br": -0.66}, "mean_basin_volumes_Å3": {"Cs": 40.2, "Tl": 24.1, "Mn": 11.5, "Br": 37.9}}, "structure": {"cell": {"a": 11.117}, "sites": [["Cs", "8c", 0.25, 0.25, 0.25], ["Tl", "4a", 0, 0, 0], ["Mn", "4b", 0.5, 0.5, 0.5], ["Br", "24e", 0.264, 0, 0]], "relaxed_in": "r²SCAN+U+rVV10 (U = 1.7 eV on Mn)", "starting_structure": "a calculated one from the Alexandria database"}, "ground_state": {"method": "r²SCAN+U+rVV10", "program": "our DFT code", "energy_above_hull_meV_per_atom": 35, "magnetic_order": "antiferromagnetic"}, "notes_on_the_results": {"notes": ["The remaining notes are on the crystal's structure and ground state.", "In its magnetic order, a distortion strains the crystal by up to 0.2%, which is averaged out in the structure that is given.", "The crystal comes out as a metal with its U, which suits insulators: a U favours moments, and an order of charges or orbitals that would open a gap can be missed."]}, "run_times": {"this_property": ["Our DFT code, r²SCAN+U+rVV10 single point with Bader charges (20 atoms, 216 k-points, spin-polarised): 57 s on 16 vCPUs (Intel Xeon)."]}}